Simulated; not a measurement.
{"formula": "LaSn2Sb2", "space_group": "Cmcm", "property": "electric field gradients and quadrupole couplings", "method": {"name": "r²SCAN+rVV10", "program": "dft", "known_error": "In our tests on 74 crystals, 83 quadrupole couplings of various elements lay typically 10% from the measured ones, and within 25% four times in five, though small ones can be far off."}, "notes": ["The gradients are for atoms at rest. Vzz is the tensor's principal value of largest size. A coupling is the size of eQVzz/h, for the isotope's tabulated quadrupole moment Q (Stone, IAEA, INDC(NDS)-0833, 2021). A site's number counts its element's sites in the structure's order.", "Spin–orbit coupling is left out, which can move the gradients at and beside Sn and Sb. In our tests it moved some heavy elements' by next to nothing, and Bi's in Bi₂Se₃ by over half."], "caution": "Some of these results are doubtful; see the notes after them.", "structure": {"cell": {"a": 4.301, "b": 30.576, "c": 4.493}, "sites": [["La", "4c", 0, 0.1659, 0.25], ["Sn", "4c", 0, 0.5343, 0.25], ["Sn", "4c", 0, 0.939, 0.25], ["Sb", "4c", 0, 0.3662, 0.25], ["Sb", "4c", 0, 0.7506, 0.25]], "relaxed_in": "r²SCAN+rVV10", "starting_structure": "a calculated one from the Alexandria database"}, "values": {"sites": {"La": {"Vzz_1e21_V_per_m2": 7.41, "asymmetry": 0.56, "isotope": "139La", "quadrupole_coupling_size_MHz": 36.9, "highest_NQR_line_MHz": 7.65}, "Sn1": {"Vzz_1e21_V_per_m2": -9.25, "asymmetry": 0.15}, "Sn2": {"Vzz_1e21_V_per_m2": -4.63, "asymmetry": 0.03}, "Sb1": {"Vzz_1e21_V_per_m2": 22.5, "asymmetry": 0.89, "Vzz_axis": "along b", "isotope": "121Sb", "quadrupole_coupling_size_MHz": 295, "highest_NQR_line_MHz": 79.4}, "Sb2": {"Vzz_1e21_V_per_m2": -39.0, "asymmetry": 0.1, "Vzz_axis": "along b", "isotope": "121Sb", "quadrupole_coupling_size_MHz": 513, "highest_NQR_line_MHz": 153}}}, "ground_state": {"method": "r²SCAN+rVV10", "program": "dft", "energy_above_hull_meV_per_atom": 87, "magnetic_order": "none"}, "notes_on_the_results": {"notes": ["By Löwdin's projections, Sb1's p orbital along the axis of Vzz holds 1.08 electrons, and the two across it 1.26 each on average; Sb2's p orbital along the axis of Vzz holds 1.37 electrons, and the two across it 1.00 each on average. These counts move charge from anions to cations, so they compare only between sites with like neighbours, and to about 0.03 electron. In our tests such counts followed large changes of a gradient, but not always those of about 10%.", "At La, Sn1 and Sn2, a coarser mesh of k-points may change the gradient by up to a quarter, or by 0.04 × 10²¹ V/m² where it is small.", "Where the asymmetry is near 1, Vzz's sign and axis say little."]}, "run_times": {"this_property": ["r²SCAN+rVV10 single point with electric field gradients, 2 runs (10 atoms): 16 s (630 k-points) and 33 s (1,440 k-points) on 16 vCPUs (AMD EPYC).", "r²SCAN+rVV10 single point (10 atoms, 495 k-points): 22 s on 16 vCPUs (AMD EPYC).", "Together these used 19 vCPU-minutes."]}}